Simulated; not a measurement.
{"formula": "K3Pu2O7", "space_group": "Cmc2_1", "property": "electric field gradients and quadrupole couplings", "method": {"name": "r²SCAN+U (U = 1 eV on Pu)", "program": "dft", "known_error": "In our tests on 74 crystals, none a known magnet or with a U, 83 quadrupole couplings lay typically 10% from the measured ones, but small ones can be far off, and in four salts with nearly degenerate d orbitals Fe's Mössbauer splittings were mostly 1.6 to 3 times too large."}, "notes": ["The gradients are for atoms at rest. Vzz is the tensor's principal value of largest size. A coupling is the size of eQVzz/h, for the isotope's tabulated quadrupole moment Q (Stone, IAEA, INDC(NDS)-0833, 2021). A site's number counts its element's sites in the structure's order.", "Spin–orbit coupling is left out, which can move the gradients at and beside Pu. In our tests it moved some heavy elements' by next to nothing, and Bi's in Bi₂Se₃ by over half.", "The gradients are those of the magnetic state, whose order, uneven filling of the orbitals or slight distortion can give a site a gradient or an asymmetry that the structure's symmetry forbids. Where it makes a site's atoms differ, the largest is given. An NQR line leaves out the hyperfine field of that order, which would split it.", "The remaining notes are on the crystal's structure and ground state.", "With spin–orbit coupling a gap in r²SCAN+U is usually too narrow, so it needn't be nearer the real one than the gap without.", "r²SCAN+U can choose the wrong magnetic order, or give one to a crystal that really has none.", "With a U, an order of the f orbitals can distort a crystal far more than it really does."], "caution": "Some of these results are doubtful; see the notes after them.", "structure": {"cell": {"a": 6.054, "b": 21.673, "c": 6.059}, "sites": [["K", "4a", 0, 0.0611, 0], ["K", "4a", 0, 0.25, 0.0002], ["K", "4a", 0, 0.4394, 0.0025], ["Pu", "4a", 0, 0.1533, 0.5005], ["Pu", "4a", 0, 0.3485, 0.5001], ["O", "4a", 0, 0.0658, 0.5066], ["O", "4a", 0, 0.245, 0.4959], ["O", "4a", 0, 0.4392, 0.4982], ["O", "8b", 0.2469, 0.1542, 0.7511], ["O", "8b", 0.2484, 0.1545, 0.2535]], "relaxed_in": "r²SCAN+U (U = 1 eV on Pu)", "starting_structure": "a calculated one from the Alexandria database"}, "values": {"sites": {"K1": {"Vzz_1e21_V_per_m2": 0.72, "asymmetry": 0.81, "Vzz_axis": "along c (towards a neighbouring O)", "isotope": "39K", "quadrupole_coupling_size_MHz": 1.05, "highest_NQR_line_MHz": 0.58}, "K2": {"Vzz_1e21_V_per_m2": -0.37, "asymmetry": 0.09, "Vzz_axis": "along b", "isotope": "39K", "quadrupole_coupling_size_MHz": 0.534, "highest_NQR_line_MHz": 0.268}, "K3": {"Vzz_1e21_V_per_m2": -1.67, "asymmetry": 0.42, "Vzz_axis": "along b (towards a neighbouring O)", "isotope": "39K", "quadrupole_coupling_size_MHz": 2.43, "highest_NQR_line_MHz": 1.25}, "Pu1": {"Vzz_1e21_V_per_m2": null}, "Pu2": {"Vzz_1e21_V_per_m2": null}, "O1": {"Vzz_1e21_V_per_m2": 4.66, "asymmetry": 0.11, "isotope": "17O", "quadrupole_coupling_size_MHz": 2.89, "highest_NQR_line_MHz": 0.864}, "O2": {"Vzz_1e21_V_per_m2": 6.85, "asymmetry": 0.06, "isotope": "17O", "quadrupole_coupling_size_MHz": 4.24, "highest_NQR_line_MHz": 1.27}, "O3": {"Vzz_1e21_V_per_m2": 3.06, "asymmetry": 0.14, "isotope": "17O", "quadrupole_coupling_size_MHz": 1.89, "highest_NQR_line_MHz": 0.566}, "O4": {"Vzz_1e21_V_per_m2": 4.71, "asymmetry": 0.68, "isotope": "17O", "quadrupole_coupling_size_MHz": 2.92, "highest_NQR_line_MHz": 0.814}, "O5": {"Vzz_1e21_V_per_m2": 4.79, "asymmetry": 0.67, "isotope": "17O", "quadrupole_coupling_size_MHz": 2.97, "highest_NQR_line_MHz": 0.829}}}, "ground_state": {"method": "r²SCAN+U", "program": "dft", "energy_above_hull_meV_per_atom": 50, "magnetic_order": "ferrimagnetic"}, "notes_on_the_results": {"notes": ["In 10²¹ V/m², Vzz comes out as +39.5 (asymmetry 0.01) at Pu1 and +15.3 (asymmetry 0.49) at Pu2. That isn't given as a value, since the f shell may be partly filled, and this calculation can't be relied on for which of its orbitals are filled.", "Where the asymmetry is near 1, Vzz's sign and axis say little.", "The remaining notes are on the crystal's structure and ground state.", "The crystal's structure is within 0.1 Å of space group Cmcm.", "The crystal's relaxation began in space group I4/mmm with 12 atoms in the primitive cell, and didn't keep that symmetry.", "The ground state's moments on plutonium are the spins alone, without the orbital moments that spin–orbit coupling brings. The real moments on plutonium, and their order, may be quite different, or they may vanish.", "The electrons with a U may settle in several states, and this is the lowest that a search found in this cell."]}, "run_times": {"this_property": ["r²SCAN+U single point with electric field gradients (24 atoms, 100 k-points, spin-polarised): 2.6 min on 16 vCPUs (Intel Xeon)."]}}